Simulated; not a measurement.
{"property": "binding energies and charge levels of a defect pair", "host": "silicon", "formula": "Si", "space_group": "Fd-3m", "defect": "Sn on a site of Si next to a vacancy of Si", "symbol": "Sn_Si–v_Si", "method": "The defects' values and the gaps are calculated by DFT, and not measured. The main ones are the hybrid HSE06's, with r²SCAN's beside them where those were obtained. The program is the DFT code, a plane-wave PAW code, at 420 eV, with one mean-value k-point in each supercell. In every functional the cell is held at r²SCAN's lattice, and the host's sites and the distances between them are r²SCAN's. At each charge r²SCAN relaxed many starts in the small cell (sites, bonds made or broken, spins and random moves), and the best of those in the main cell. HSE06 then relaxed the best few at the charges that might be stable, with further starts where a carrier might settle on one atom. In the main cell the lowest states' energies add r²SCAN's change from that k-point to a 2×2×2 mesh. Charged cells have Kumagai and Oba's correction (Phys. Rev. B 89, 195205), by our own code, with the static permittivity. Band edges are the perfect crystal's in the same functional, a hybrid's from a coarse mesh plus r²SCAN's change to a fine one, and they aren't shifted to the measured gap. As a check of the size, r²SCAN's lowest structures were relaxed again in the large cell. There is no spin–orbit coupling, dispersion term or vibrational energy. Each run's spin is collinear and fixed. Open shells with no net spin were tried only on dangling bonds in a covalent crystal, or where some moments had turned over by themselves. Holes on separate anions were mostly tried only with parallel spins, so their net spin is undecided.", "known_error": "Against 60 measured levels of pairs, most of them in Si and none a deep one in an oxide, this method's HSE06 missed by 0.09 eV on average and by at most 0.42, so close levels or spins may be in the wrong order, and 14 of the 60 came out metastable or at or beyond a band's edge. Against 18 measured binding energies HSE06 missed by 0.21 eV on average and by at most 0.74, nearly always binding too strongly. Other functionals' values weren't checked against measurements. Levels in wide-gap oxides and nitrides are probably less sure, since they move with the share of exact exchange. The large cell moved about 95% of r²SCAN's levels and bindings by 0.09 eV or less, though it tends to move a layered host's further. Searching 61 defects again, with three times the random moves, found a lower state in HSE06 for 5 of them, by 0.2 to 0.5 eV, and at 7 of 183 stable charges.", "definitions": "The two parts are nearest neighbours of their kinds of site, and an interstitial lies beside its partner or on an atom beside it. A binding energy is the separate parts' energy less the pair's, so it's positive where they attract. At a fixed charge the parts share it in the cheapest way that their counted states allow, which may leave a hole (h⁺) or an electron (e⁻) to the crystal. At a given Fermi level each has its own stable charge, and electrons come and go at that level. A neutral defect is the lowest of its neutral state and its charged ones with their carriers given to the crystal, at the band's edge or self-trapped. Each charge has the lowest sites, shape and spin that were found for it, so a level may join states on unlike sites. Levels are thermodynamic. Stable charges, structures and unlabelled values are HSE06's. A level at or just beyond an edge is of a localised state, and may lie inside the real gap, above all where HSE06's is too narrow. Another functional's values are for the same charges, from its own valence band, and may lie outside its own gap. They're left out where no such state was obtained in it, or its lowest isn't counted. A state isn't counted if a carrier has over 30% of its weight spread on the far half of the atoms, so shallow, hydrogen-like levels are missing, and such a donor or acceptor shows as charged across the gap. Nor is one in which the host breaks down at an extreme charge, by joining its anions with more holes than the parts bring or by further atoms leaving their sites, though most that have a milder charge's shape do count, as do most pairs with v_O at +2. Such states weren't searched in full. A state's energy is its cell's less the perfect cell's, with its electrons exchanged at the valence band's top and no reservoir for its atoms. Its nearest atoms are in Å from its middle. An atom's moment is the spin in its share of the cell, which can be a neighbour's dangling bond's. A small v is a vacancy.", "notes_with_values_in_HSE06_unless_they_name_another_method": ["Some of these results are doubtful; see the notes after them."], "band_gap_eV": {"HSE06": 1.14, "r2SCAN": 0.77}, "binding_energies": {"at_fixed_charge": [{"reaction": "Sn_Si(0) + v_Si(+1) → Sn_Si–v_Si(+1)", "binding_eV": {"HSE06": 1.32, "r2SCAN": 1.36, "r2SCAN_in_the_large_cell": 1.33}}, {"reaction": "Sn_Si(0) + v_Si(0) → Sn_Si–v_Si(0)", "binding_eV": {"HSE06": 1.24, "r2SCAN": 1.31, "r2SCAN_in_the_large_cell": 1.3}}, {"reaction": "Sn_Si(0) + v_Si(-1) → Sn_Si–v_Si(-1)", "binding_eV": {"HSE06": 1.27, "r2SCAN": 1.29, "r2SCAN_in_the_large_cell": 1.3}}, {"reaction": "Sn_Si(0) + v_Si(-2) → Sn_Si–v_Si(-2)", "binding_eV": {"HSE06": 1.31, "r2SCAN": 1.32, "r2SCAN_in_the_large_cell": 1.29}}], "by_fermi_level_in_HSE06": [{"fermi_level": "the valence band's top", "reaction": "Sn_Si(0) + v_Si(+2) + e⁻ → Sn_Si–v_Si(+1)", "binding_eV": {"HSE06": 1.22}}, {"fermi_level": "mid-gap", "reaction": "Sn_Si(0) + v_Si(0) → Sn_Si–v_Si(0)", "binding_eV": {"HSE06": 1.24}}, {"fermi_level": "the conduction band's bottom", "reaction": "Sn_Si(0) + v_Si(-2) → Sn_Si–v_Si(-2)", "binding_eV": {"HSE06": 1.31}}], "between_neutral_defects_in_HSE06": {"binding_eV": {"HSE06": 1.24}, "with_their_carriers_in_the_crystal": []}, "further_apart_in_r2SCAN": {"charge": 0, "about": "Some pairings beyond nearest neighbours, on the nearest pair's kinds of site, each relaxed once at its spin, with no search. A negative energy means that it's bound more strongly.", "pairings": [{"sites_apart_Å": 3.85, "energy_above_the_nearest_pair_eV": {"r2SCAN": 0.88}}, {"sites_apart_Å": 4.52, "energy_above_the_nearest_pair_eV": {"r2SCAN": 1.32}}, {"sites_apart_Å": 5.45, "energy_above_the_nearest_pair_eV": {"r2SCAN": 1.33}}]}}, "stable_charges_in_HSE06": [1, 0, -1, -2], "charge_transition_levels": [{"transition": "(+1/0)", "above_valence_band_eV": {"HSE06": 0.22, "r2SCAN": 0.11, "r2SCAN_in_the_large_cell": 0.11}, "below_conduction_band_in_HSE06_eV": 0.92}, {"transition": "(0/-1)", "above_valence_band_eV": {"HSE06": 0.68, "r2SCAN": 0.48, "r2SCAN_in_the_large_cell": 0.48}, "below_conduction_band_in_HSE06_eV": 0.46}, {"transition": "(-1/-2)", "above_valence_band_eV": {"HSE06": 0.95, "r2SCAN": 0.77, "r2SCAN_in_the_large_cell": 0.76}, "below_conduction_band_in_HSE06_eV": 0.2}], "levels_at_or_just_beyond_an_edge_in_HSE06": [{"transition": "(+2/+1)", "above_valence_band_eV": {"HSE06": -0.02, "r2SCAN": -0.17, "r2SCAN_in_the_large_cell": -0.13}, "below_conduction_band_in_HSE06_eV": 1.16}], "parts_alone": {"Sn_Si": {"stable_charges_in_HSE06": [0], "charge_transition_levels": []}, "v_Si": {"stable_charges_in_HSE06": [2, 1, 0, -1, -2], "charge_transition_levels": [{"transition": "(+2/+1)", "above_valence_band_eV": {"HSE06": 0.09, "r2SCAN": -0.12, "r2SCAN_in_the_large_cell": -0.12}, "below_conduction_band_in_HSE06_eV": 1.05}, {"transition": "(+1/0)", "above_valence_band_eV": {"HSE06": 0.15, "r2SCAN": 0.06, "r2SCAN_in_the_large_cell": 0.08}, "below_conduction_band_in_HSE06_eV": 1.0}, {"transition": "(0/-1)", "above_valence_band_eV": {"HSE06": 0.71, "r2SCAN": 0.46, "r2SCAN_in_the_large_cell": 0.48}, "below_conduction_band_in_HSE06_eV": 0.43}, {"transition": "(-1/-2)", "above_valence_band_eV": {"HSE06": 0.99, "r2SCAN": 0.79, "r2SCAN_in_the_large_cell": 0.75}, "below_conduction_band_in_HSE06_eV": 0.16}]}}, "states": [{"method": "HSE06, with r²SCAN's change to the finer mesh in its energy", "charge": 2, "stable_for_fermi_levels_eV": null, "net_spin_μB": 0, "structure": "One Sn lies between the sites, with 6 Si at 2.91 to 2.92 Å. A 4-fold site of Si is empty, 1.18 Å from the Sn. A 4-fold site of Si is empty, 1.18 Å from the Sn. The two empty sites are 2.36 Å apart.", "energy_eV": {"HSE06": -4752.342}, "of_which_Kumagai_Oba_correction_eV": 0.32}, {"method": "HSE06, with r²SCAN's change to the finer mesh in its energy", "charge": 1, "stable_for_fermi_levels_eV": [0.0, 0.22], "net_spin_μB": 1, "structure": "One Sn lies between the sites, with 6 Si at 2.87 to 2.89 Å. A 4-fold site of Si is empty, 1.18 Å from the Sn. A 4-fold site of Si is empty, 1.18 Å from the Sn. The two empty sites are 2.36 Å apart. Its largest moments, in μB, are 0.22 on Si and 0.22 on Si.", "energy_eV": {"HSE06": -4752.359}, "of_which_Kumagai_Oba_correction_eV": 0.069, "nearest_atoms": ["Sn 0.00 0.00 0.00", "Si 1.96 1.96 -0.75", "Si -1.96 -1.96 0.75", "Si -1.96 0.77 -1.98", "Si -0.77 1.96 1.98", "Si 1.96 -0.77 1.98", "Si 0.77 -1.96 -1.98"]}, {"method": "HSE06, with r²SCAN's change to the finer mesh in its energy", "charge": 0, "stable_for_fermi_levels_eV": [0.22, 0.68], "net_spin_μB": 2, "structure": "One Sn lies between the sites, with 6 Si at 2.86 Å. A 4-fold site of Si is empty, 1.18 Å from the Sn. A 4-fold site of Si is empty, 1.18 Å from the Sn. The two empty sites are 2.36 Å apart. Its largest moments, in μB, are 0.22 on Si, 0.22 on Si, 0.20 on Si, 0.19 on Si, 0.19 on Si and 0.19 on Si.", "energy_eV": {"HSE06": -4752.138}, "of_which_Kumagai_Oba_correction_eV": 0, "nearest_atoms": ["Sn 0.00 0.00 0.00", "Si -0.76 1.95 1.95", "Si 0.76 -1.95 -1.94", "Si 1.95 -0.76 1.95", "Si -1.95 0.76 -1.94", "Si 1.95 1.95 -0.76", "Si -1.95 -1.95 0.76"], "next_state_found": {"method": "HSE06, with r²SCAN's change to the finer mesh in its energy", "higher_by_eV": {"HSE06": 0.14}, "net_spin_μB": 0, "structure": "One Sn lies between the sites, with 6 Si at 2.81 to 2.88 Å. A 4-fold site of Si is empty, 1.19 Å from the Sn. A 4-fold site of Si is empty, 1.17 Å from the Sn. The two empty sites are 2.36 Å apart."}}, {"method": "HSE06, with r²SCAN's change to the finer mesh in its energy", "charge": -1, "stable_for_fermi_levels_eV": [0.68, 0.95], "net_spin_μB": 1, "structure": "One Sn lies between the sites, with 6 Si at 2.81 to 2.84 Å. A 4-fold site of Si is empty, 1.18 Å from the Sn. A 4-fold site of Si is empty, 1.17 Å from the Sn. The two empty sites are 2.36 Å apart. Its largest moments, in μB, are 0.17 on Si, 0.17 on Si, 0.17 on Si and 0.17 on Si.", "energy_eV": {"HSE06": -4751.458}, "of_which_Kumagai_Oba_correction_eV": 0.114, "nearest_atoms": ["Sn 0.00 0.00 0.00", "Si -0.74 -1.92 1.92", "Si 0.74 1.92 -1.92", "Si 1.95 0.76 1.92", "Si 1.95 -1.92 -0.76", "Si -1.95 -0.76 -1.92", "Si -1.95 1.92 0.76"]}, {"method": "HSE06, with r²SCAN's change to the finer mesh in its energy", "charge": -2, "stable_for_fermi_levels_eV": [0.95, 1.14], "net_spin_μB": 0, "structure": "One Sn lies between the sites, with 6 Si at 2.80 to 2.81 Å. A 4-fold site of Si is empty, 1.18 Å from the Sn. A 4-fold site of Si is empty, 1.18 Å from the Sn. The two empty sites are 2.36 Å apart.", "energy_eV": {"HSE06": -4750.512}, "of_which_Kumagai_Oba_correction_eV": 0.417, "nearest_atoms": ["Sn 0.00 0.00 0.00", "Si 1.92 0.74 -1.91", "Si -1.91 -0.74 1.91", "Si 1.91 -1.90 0.75", "Si -0.75 -1.91 -1.91", "Si 0.75 1.90 1.91", "Si -1.91 1.90 -0.75"]}], "search": {"charges_tried": [-4, -3, -2, -1, 0, 1, 2, 3, 4], "r2SCAN_relaxations_in_the_small_cell": 359, "r2SCAN_relaxations_in_the_main_cell": 24, "HSE06_relaxations": 6}, "host_crystal": {"lattice": "relaxed in r²SCAN", "primitive_cell_Å": ["0.0000 2.7221 -2.7221", "-2.7221 -2.7221 0.0000", "0.0000 2.7221 2.7221"], "atoms_Å": ["Si -2.0415 0.6805 -2.0416", "Si -0.6805 2.0416 2.0416"], "static_permittivity_in_r2SCAN_xx_yy_zz": [11.7, 11.7, 11.7], "supercells": {"small": {"atoms": 64, "nearest_image_Å": 10.9}, "main": {"atoms": 216, "nearest_image_Å": 16.3, "matrix": [[-3, -6, -3], [-3, 0, 3], [-3, 0, -3]], "k_point": [0.23, -0.23, -0.25]}, "large": {"atoms": 512, "nearest_image_Å": 21.8}}}, "notes_on_the_results": {"notes_with_values_in_HSE06_unless_they_name_another_method": ["v_Si(0) has another spin within 0.1 eV, so its spin is undecided.", "v_Si(-1) has another spin within 0.1 eV, so its spin is undecided.", "v_Si(-2) has more of the host's atoms off their sites than at 0, so its further carriers may be held by the rearranged host as much as by the defect."]}, "run_times": ["search of many r²SCAN relaxations, four at a time, in the small cell, 13 runs (63 to 64 atoms): 442 to 891 s each on 16 vCPUs (AMD EPYC).", "r²SCAN relaxation, in the main cell, 28 runs: 70 to 496 s each on 8 vCPUs (AMD EPYC).", "HSE06 band edges, in the primitive cell (2 atoms): 7 s on 32 vCPUs (AMD EPYC).", "r²SCAN band edges, in the primitive cell, 2 runs (2 atoms): 6 to 14 s each on 32 vCPUs (AMD EPYC).", "HSE06 relaxation, in the main cell, 7 runs: 7 to 16 s each on one H100.", "r²SCAN single point, in the main cell on 2×2×2 k-points, 16 runs: 87 to 326 s each on 16 vCPUs (AMD EPYC).", "r²SCAN single point, in the main cell, 6 runs: 54 to 150 s each on 8 vCPUs (AMD EPYC).", "r²SCAN relaxation, in the large cell: 113 s on 32 vCPUs (AMD EPYC).", "r²SCAN relaxation, in the large cell, 5 runs: 9 to 17 s each on one H100."]}